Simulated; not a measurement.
{"formula": "Ca2Si", "space_group": "Pnma", "property": "self-trapping of a carrier as a small polaron", "of": {"carrier": "electron"}, "method": {"name": "r²SCAN supercell at one k-point, searched from several distortions in PBEsol, with the carrier's self-interaction avoided by taking its energy from an orbital of the distorted, neutral cell and its forces from a run with a twentieth of it", "program": "VASP 6.6.1, with our DFT code for the permittivities", "known_error": "In 34 cases in oxides and halides, of which only three were free holes, it agreed with measurement on whether a carrier traps itself."}, "notes": ["A starting distortion around a single atom was calculated for Ca, and for no other element."], "structure": {"cell": {"a": 7.619, "b": 4.815, "c": 9.007}, "sites": [["Ca", "4c", 0.0194, 0.25, 0.1776], ["Ca", "4c", 0.1537, 0.25, 0.5751], ["Si", "4c", 0.2534, 0.25, 0.8958]], "relaxed_in": "r²SCAN", "starting_structure": "a calculated one from the Materials Project"}, "values": {"trapping_energy_eV": 0.0}, "ground_state": {"method": "r²SCAN", "program": "our DFT code", "energy_above_hull_meV_per_atom": 0, "magnetic_order": "none"}, "notes_on_the_results": {"notes": ["The supercell has 48 atoms, and its images lie 11.8 Å apart. In that cell, at one mean-value k-point, away from Γ, VASP relaxed three starting distortions with PBEsol, in which none bound the electron, and then the likeliest of them with r²SCAN. In r²SCAN, at that k-point, the undistorted cell's lowest empty orbital is 95% on Ca, counting only what lies within spheres about the atoms, which would miss much of it if it is s-like.", "No self-trapped electron was found. From the likeliest starting structure it spread too far to count as localised in both functionals, even when the forces that it exerts on the atoms were artificially increased. So the trapping energy is given as 0. A large polaron, wider than the cell, isn't ruled out.", "The remaining notes are on the crystal's structure and ground state.", "At its size, the gap in r²SCAN is typically 20 to 40% too narrow, by our tests, and can be under half the real one."]}, "run_times": {"this_property": ["Our DFT code, r²SCAN single point (12 atoms, 45 k-points): 7 s on 4 vCPUs (AMD EPYC).", "Our DFT code, r²SCAN DFPT permittivity and Born charges with their ground state (12 atoms, 45 k-points): 2.3 min on 16 vCPUs (AMD EPYC).", "Our DFT code, r²SCAN DFPT Γ-point phonons with their ground state (12 atoms, 45 k-points): 6.8 min on 16 vCPUs (AMD EPYC)."]}}